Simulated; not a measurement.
{"material": "amorphous SiO₂/largely crystalline HfO₂ with an oxide layer of 75% U and 25% Yb", "family": "dipole layers between amorphous silica and largely crystalline hafnia", "design": {"dopant": "U", "codopant": "Yb", "share": 25}, "added_cations_1e14_per_cm2": {"U": 5.44, "Yb": 1.81}, "method": "Learned potentials made this structure. NEP89 quenched the two films, and PET-MAD relaxed them, and then, with every mass set to 25 u, melted the middle of the stack at 5000 K, held it at 3200 K for 4.5 ps, cooled it to 1400 K in 9 ps and then to 100 K, and relaxed it. r²SCAN in VASP at 420 eV (PAW, Γ point, dipole correction) then relaxed it for up to 12 steps, towards 0.12 eV/Å. Atoms tagged 0 stayed where the potentials put them, and those tagged 2 moved as one body. A threshold shift is the vacuum step of a blank, which is the same stack with a layer of HfO₂, less this stack's. The learned potential is poor for open 4f shells, so it melted Lu in place of Yb, and only the DFT relaxation tells the two apart. There Yb is trivalent, with its 4f electrons held in the core, so their levels are left out of the gap. Our DFT code has no PAW file of Eu, Gd or Yb with 4f in the core, so VASP calculated these cells. The undoped ones are our DFT code's.", "check_against_measurements": "This method missed its check: for six elements, differences between mean shifts were 0.32 V off, where 0.25 was allowed and predicting no change gives 0.44. That supports a large change's direction, and not its size. The other quantities are unchecked. No measured shift was compared for U. No measured shift was compared for Yb.", "limits": "There is no silicon channel, gate metal or fixed charge, and the layer was put at the interface by hand. The potentials have no explicit long-range electrostatics. PET-MAD's energies favour large dipoles more than r²SCAN's do, so it probably exaggerates differences between layers. The slab's free faces can set its gap. The melt's height is fixed by an assumed volume for each oxide, which the added thickness mostly repeats.", "note": "This is one small glass. Its step scatters from glass to glass by 0.6 to 1.2 V, depending on the layer, so only the mean of many is a prediction. A state's shares are of its weight inside VASP's PAW spheres, and another division would give other shares.", "zero_of_the_shifts": "The blank only adds HfO₂ to HfO₂, which should shift nothing, yet its vacuum step lies 0.26 ± 0.05 V from that of the stack with no layer, for an unknown cause. So the zero of these shifts is unsure by about that much, and those from the blank were mostly more negative than the measured ones. This layer's mean shift is negative from the blank and positive from the stack with no layer, so the calculation doesn't show which way it moves a threshold.", "threshold_shift_of_all_cells_V": {"mean": -0.079, "standard_error": 0.065, "cells": 127, "mean_from_the_stack_with_no_layer": 0.186}, "r2SCAN": {"vacuum_step_hafnia_less_silica_eV": -0.942, "slab_gap_eV": 1.438, "highest_filled_state_shares": {"O": 0.88, "Si": 0.0, "Hf": 0.1, "U": 0.03, "Yb": 0.0}, "lowest_empty_state_shares": {"O": 0.01, "Si": 0.0, "Hf": 0.0, "U": 0.98, "Yb": 0.0}, "threshold_shift_V": -0.582, "largest_force_left_eV_per_angstrom": 0.241, "dopants": {"U": {"effective_coordination_number": 3.83, "oxygen_bond_angstrom": 1.956, "share_of_its_oxygens_on_Si": 0.09, "share_of_its_oxygens_on_Hf": 0.36}, "Yb": {"effective_coordination_number": 6.07, "oxygen_bond_angstrom": 2.272, "share_of_its_oxygens_on_Si": 0.08, "share_of_its_oxygens_on_Hf": 0.46}}, "Si_O_Si_bridges": 41, "oxygens_on_one_Si": 14, "O_O_bonds": 0}, "structure_from_the_learned_potentials": {"cell_angstrom": [10.5, 10.5, 30.0], "elements": "O Si Si O O O Si O O O O Si O Si Si O Si Si O O O Si Si O O O O O O O O O Si O O O Si Si O O O Si O O O O Si O Si O Si O O O O Si O O Si Si O O Si Si O O Si O Si O O O Hf O O Hf O O Hf O O O Hf Hf Hf O O Hf O O Hf O O Hf O O O Hf O O O O O O Hf Hf O O O O O O O O O O O Hf Hf O O O O O O Hf Hf O O Hf O O Hf Hf Hf O O O O Hf O Hf Hf Hf O O U O O O U O O O O Yb U O O O O U O O O Yb O U O U O O O", "tags": "11011110011110101111101110110111100101000000001100000110011111001001000012212211222112212211122211111112211121121222122111212212221122222111122111111111111111111111111111111", "positions_angstrom": [[1.296, 0.469, 8.984], [1.509, 7.435, 10.392], [0.545, 3.571, 8.772], [7.464, 7.524, 17.259], [10.195, 4.326, 9.888], [8.378, 4.096, 17.762], [3.217, 7.839, 12.943], [4.433, 6.752, 5.185], [5.133, 9.379, 5.681], [0.452, 8.665, 10.026], [4.86, 5.494, 9.42], [9.68, 5.632, 10.628], [6.98, 1.335, 21.137], [8.955, 9.348, 6.822], [7.073, 2.819, 10.853], [5.259, 4.156, 5.241], [5.202, 3.281, 16.887], [5.229, 10.127, 12.164], [5.306, 9.093, 18.291], [3.787, 1.271, 9.476], [0.319, 2.124, 12.983], [8.358, 6.497, 8.075], [1.88, 1.595, 12.938], [0.14, 5.239, 14.347], [1.686, 2.823, 9.598], [4.256, 7.725, 7.623], [8.896, 6.597, 9.586], [4.076, 2.946, 15.714], [6.817, 6.023, 7.999], [5.532, 7.294, 15.314], [5.314, 9.863, 10.527], [8.691, 5.179, 11.817], [5.257, 0.601, 9.435], [9.848, 2.943, 7.798], [9.446, 10.3, 8.036], [6.386, 1.649, 9.969], [4.066, 5.213, 5.619], [2.251, 1.355, 9.928], [5.896, 3.523, 7.651], [5.955, 1.586, 5.726], [10.474, 4.151, 5.508], [6.244, 3.152, 6.106], [1.408, 8.662, 7.859], [2.59, 8.597, 5.618], [10.284, 9.016, 5.896], [8.441, 7.936, 7.396], [9.206, 2.146, 12.964], [6.242, 1.586, 14.401], [6.064, 0.06, 6.34], [7.864, 3.404, 5.919], [1.165, 8.214, 6.326], [2.559, 4.74, 5.172], [1.379, 4.453, 7.675], [5.652, 4.84, 16.839], [2.024, 0.937, 11.451], [1.242, 4.994, 6.123], [0.971, 6.608, 6.154], [2.503, 6.689, 9.296], [7.221, 0.332, 14.175], [0.429, 9.669, 8.736], [8.504, 2.314, 11.478], [7.136, 4.098, 9.824], [9.262, 3.897, 6.583], [3.867, 6.323, 8.412], [2.47, 7.994, 11.539], [5.434, 0.229, 7.839], [4.122, 8.143, 6.024], [0.506, 6.395, 11.149], [6.134, 4.733, 8.713], [9.126, 5.378, 7.225], [7.634, 10.082, 6.182], [3.843, 5.244, 7.218], [2.691, 1.885, 17.17], [5.598, 7.787, 23.012], [5.597, 0.01, 22.818], [2.686, 9.696, 15.532], [9.097, 7.787, 23.01], [7.349, 5.301, 24.773], [2.324, 0.028, 20.639], [10.111, 6.051, 16.734], [9.1, 0.01, 22.819], [0.347, 2.86, 24.823], [9.098, 4.008, 24.4], [5.539, 5.657, 20.672], [6.082, 0.162, 17.287], [3.847, 5.301, 24.773], [9.096, 2.536, 23.01], [3.805, 7.962, 18.812], [3.847, 8.109, 24.825], [7.347, 2.859, 24.828], [8.708, 0.289, 20.229], [0.621, 6.618, 21.192], [3.946, 1.259, 21.218], [9.099, 9.257, 24.402], [0.348, 8.109, 24.825], [0.348, 0.052, 24.776], [9.972, 8.781, 14.916], [2.234, 5.241, 20.72], [9.178, 6.136, 19.265], [8.293, 6.901, 13.613], [2.007, 6.366, 19.002], [9.391, 1.662, 16.234], [9.855, 8.954, 20.268], [0.346, 5.302, 24.773], [2.098, 4.007, 24.4], [4.828, 2.705, 13.576], [1.002, 2.991, 17.4], [0.567, 1.096, 21.104], [7.347, 0.05, 24.775], [3.924, 4.088, 20.64], [10.067, 8.658, 17.475], [9.099, 5.261, 22.816], [1.408, 0.246, 16.584], [2.098, 0.01, 22.818], [5.598, 5.261, 22.817], [5.598, 2.536, 23.013], [6.598, 4.009, 20.062], [5.598, 4.008, 24.4], [7.347, 6.672, 23.3], [1.849, 8.979, 19.343], [4.061, 0.334, 16.445], [7.39, 9.3, 20.632], [2.098, 2.535, 23.01], [3.919, 6.438, 13.269], [3.848, 2.86, 24.826], [3.847, 1.421, 23.301], [5.694, 10.116, 20.719], [7.348, 8.109, 24.827], [2.097, 5.261, 22.817], [2.098, 9.257, 24.401], [0.619, 4.069, 20.406], [2.327, 1.348, 19.079], [0.347, 6.671, 23.299], [5.598, 9.257, 24.402], [0.346, 1.421, 23.3], [2.097, 7.787, 23.009], [3.848, 0.051, 24.776], [5.441, 0.881, 19.128], [5.178, 6.49, 18.917], [0.43, 2.361, 19.388], [9.037, 2.447, 19.969], [7.347, 1.421, 23.302], [3.847, 6.672, 23.299], [5.185, 2.582, 20.101], [2.58, 5.37, 15.758], [3.92, 9.165, 20.596], [4.096, 6.262, 15.481], [7.893, 0.043, 18.283], [6.252, 3.431, 12.137], [6.346, 2.184, 17.013], [7.69, 5.8, 17.582], [4.71, 1.126, 12.342], [2.205, 0.458, 14.042], [8.729, 3.375, 13.933], [7.384, 10.138, 15.66], [8.768, 4.544, 20.712], [9.586, 10.407, 16.844], [4.257, 9.084, 12.955], [8.116, 5.279, 15.482], [3.764, 6.594, 21.21], [6.645, 9.917, 12.949], [7.42, 5.159, 13.444], [10.232, 0.541, 18.698], [4.209, 3.009, 18.202], [2.868, 2.85, 13.165], [9.809, 3.848, 15.986], [3.189, 8.046, 16.821], [10.202, 6.948, 14.893], [2.257, 8.032, 14.282], [0.275, 7.56, 19.36], [5.673, 4.636, 14.23], [8.708, 0.767, 13.658], [7.323, 6.278, 21.231]]}, "structure_after_r2SCAN": {"cell_angstrom": [10.5, 10.5, 30.0], "elements": "O Si Si O O O Si O O O O Si O Si Si O Si Si O O O Si Si O O O O O O O O O Si O O O Si Si O O O Si O O O O Si O Si O Si O O O O Si O O Si Si O O Si Si O O Si O Si O O O Hf O O Hf O O Hf O O O Hf Hf Hf O O Hf O O Hf O O Hf O O O Hf O O O O O O Hf Hf O O O O O O O O O O O Hf Hf O O O O O O Hf Hf O O Hf O O Hf Hf Hf O O O O Hf O Hf Hf Hf O O U O O O U O O O O Yb U O O O O U O O O Yb O U O U O O O", "tags": "11011110011110101111101110110111100101000000001100000110011111001001000012212211222112212211122211111112211121121222122111212212221122222111122111111111111111111111111111111", "positions_angstrom": [[1.289, 0.48, 8.994], [1.556, 7.459, 10.434], [0.545, 3.571, 8.772], [7.587, 7.94, 17.251], [10.219, 4.362, 9.87], [8.628, 4.458, 17.469], [3.089, 8.031, 13.104], [4.433, 6.752, 5.185], [5.133, 9.379, 5.681], [0.508, 8.694, 10.054], [4.862, 5.49, 9.423], [9.724, 5.676, 10.587], [6.915, 1.888, 20.936], [8.955, 9.348, 6.822], [7.062, 2.874, 10.818], [5.259, 4.156, 5.241], [5.297, 3.555, 16.749], [5.128, 10.274, 12.212], [5.34, 9.506, 18.526], [3.766, 1.294, 9.444], [0.302, 2.326, 12.97], [8.358, 6.497, 8.075], [1.876, 1.836, 12.88], [0.314, 5.583, 14.17], [1.688, 2.846, 9.6], [4.256, 7.725, 7.623], [8.933, 6.644, 9.567], [4.169, 3.256, 15.561], [6.817, 6.023, 7.999], [5.746, 7.566, 15.4], [5.236, 9.934, 10.587], [8.68, 5.173, 11.709], [5.236, 0.627, 9.434], [9.848, 2.943, 7.798], [9.446, 10.3, 8.036], [6.359, 1.681, 9.977], [4.066, 5.213, 5.619], [2.241, 1.38, 9.924], [5.896, 3.523, 7.651], [5.955, 1.586, 5.726], [10.474, 4.151, 5.508], [6.244, 3.152, 6.106], [1.408, 8.662, 7.859], [2.59, 8.597, 5.618], [10.284, 9.016, 5.896], [8.441, 7.936, 7.396], [9.186, 2.315, 12.933], [6.233, 1.842, 14.284], [6.064, 0.06, 6.34], [7.864, 3.404, 5.919], [1.165, 8.214, 6.326], [2.559, 4.74, 5.172], [1.379, 4.453, 7.675], [5.867, 5.079, 16.728], [1.989, 1.027, 11.463], [1.242, 4.994, 6.123], [0.971, 6.608, 6.154], [2.528, 6.71, 9.325], [7.173, 0.553, 14.142], [0.436, 9.672, 8.742], [8.482, 2.377, 11.448], [7.19, 4.112, 9.762], [9.262, 3.897, 6.583], [3.867, 6.323, 8.412], [2.51, 7.967, 11.613], [5.434, 0.229, 7.839], [4.122, 8.143, 6.024], [0.519, 6.432, 11.174], [6.134, 4.733, 8.713], [9.126, 5.378, 7.225], [7.634, 10.082, 6.182], [3.843, 5.244, 7.218], [2.724, 2.288, 17.032], [5.531, 8.372, 22.789], [5.53, 0.595, 22.596], [2.644, 10.034, 15.527], [9.031, 8.372, 22.788], [7.283, 5.886, 24.55], [2.262, 0.566, 20.487], [10.121, 6.565, 16.52], [9.033, 0.595, 22.596], [0.28, 3.445, 24.6], [9.031, 4.593, 24.177], [5.499, 6.149, 20.408], [6.043, 0.468, 17.274], [3.78, 5.886, 24.551], [9.029, 3.121, 22.788], [3.72, 8.422, 18.903], [3.78, 8.694, 24.602], [7.28, 3.444, 24.606], [8.719, 0.794, 20.179], [0.56, 7.116, 20.998], [3.871, 1.818, 21.015], [9.032, 9.842, 24.179], [0.281, 8.694, 24.602], [0.282, 0.636, 24.553], [9.778, 9.049, 14.893], [2.215, 5.702, 20.544], [9.176, 6.522, 19.114], [8.46, 7.14, 13.209], [1.959, 6.888, 18.878], [9.374, 2.053, 16.074], [9.895, 9.463, 20.195], [0.28, 5.886, 24.551], [2.031, 4.592, 24.177], [4.816, 2.932, 13.466], [1.022, 3.387, 17.151], [0.476, 1.627, 20.906], [7.281, 0.635, 24.553], [3.922, 4.607, 20.463], [10.07, 9.081, 17.434], [9.032, 5.846, 22.593], [1.36, 0.598, 16.508], [2.032, 0.595, 22.596], [5.531, 5.846, 22.594], [5.531, 3.121, 22.79], [6.596, 4.532, 19.836], [5.531, 4.592, 24.177], [7.28, 7.257, 23.077], [1.819, 9.476, 19.207], [4.032, 0.675, 16.439], [7.404, 9.86, 20.612], [2.031, 3.12, 22.788], [3.8, 6.721, 13.679], [3.781, 3.445, 24.603], [3.78, 2.006, 23.079], [5.652, 10.589, 20.538], [7.281, 8.694, 24.604], [2.03, 5.846, 22.594], [2.031, 9.842, 24.178], [0.64, 4.547, 20.179], [2.258, 1.856, 18.914], [0.28, 7.256, 23.076], [5.532, 9.842, 24.179], [0.279, 2.006, 23.078], [2.03, 8.372, 22.786], [3.781, 0.636, 24.554], [5.413, 1.37, 18.99], [4.962, 6.841, 18.596], [0.37, 2.869, 19.155], [9.008, 2.944, 19.81], [7.28, 2.006, 23.079], [3.78, 7.257, 23.076], [5.209, 3.062, 19.976], [2.812, 5.665, 16.245], [3.812, 9.726, 20.583], [4.29, 6.603, 15.857], [7.892, 0.416, 18.197], [6.22, 3.586, 12.038], [6.401, 2.429, 16.878], [7.903, 6.186, 17.352], [4.638, 1.29, 12.33], [2.253, 0.805, 14.062], [8.725, 3.608, 13.838], [7.315, 10.423, 15.649], [8.706, 4.986, 20.59], [9.524, 10.807, 16.754], [4.118, 9.299, 13.068], [8.264, 5.735, 15.199], [3.729, 7.163, 20.919], [6.553, 10.072, 12.991], [7.458, 5.42, 13.301], [10.187, 1.025, 18.55], [4.253, 3.404, 18.041], [2.858, 3.107, 13.02], [9.949, 4.148, 15.73], [3.316, 8.474, 16.803], [10.25, 7.301, 14.588], [1.938, 8.411, 14.248], [0.232, 8.05, 19.214], [5.806, 4.872, 14.103], [8.68, 0.943, 13.64], [7.238, 6.82, 20.999]]}, "run_times": ["melt and quench of 2 cells with the learned potential PET-MAD, 64 runs (173 atoms): 2,969 to 5,810 s each on 4 vCPUs (AMD EPYC, Intel Xeon).", "r²SCAN relaxation in VASP, 127 runs (173 atoms): 1,730 to 6,597 s each on 16 vCPUs (AMD EPYC, Intel Xeon).", "HSE06 single point in VASP, 4 runs (173 atoms): 1,782 to 3,195 s each on 16 vCPUs (AMD EPYC, Intel Xeon).", "r²SCAN relaxation in VASP, with no result as it passed its time limit: 24,004 s on 16 vCPUs (Intel Xeon)."]}